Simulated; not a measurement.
{"formula": "Sr5AgZn2", "space_group": "I4/mcm", "property": "relaxed structure and formation energy", "method": {"name": "r²SCAN", "program": "dft", "known_error": "On alloys and other crystals with few anions or none in our tests, it missed measured formation enthalpies by 0.05 eV per atom and volumes by 1.5% on average. Its competing phases and elements may have used any of our builds. Put on one zero, their energies agreed within 0.13 meV per atom in nine of ten, but about one magnetic run in fifty ended in another state."}, "notes": ["A learned potential took the relaxation's first steps, and DFT finished it. No distortion of lower symmetry was looked for, except any that an order of spins or orbitals brings, so the crystal may be unstable against one.", "In our tests the cohesive energies of 22 transition metals missed by 0.4 eV per atom on average, and a compound carries its elements' errors in proportion.", "The states at the Fermi level are averaged over about 0.1 eV.", "A label such as Sr1 counts that element's sites, in the structure's order.", "Our list of phases has no other structure of this formula, so none was compared."], "values": {"formation_energy_eV_per_atom": null, "energy_above_hull_meV_per_atom": null, "cohesive_energy_eV_per_atom": 2.01, "band_gap_eV": 0.0, "states_at_fermi_level_per_eV_per_atom": 0.81, "unenhanced_sommerfeld_coefficient_mJ_per_K2_per_mol_of_atoms": 1.9, "density_g_per_cm3": 3.91, "volume_Å3_per_atom": 35.92, "magnetic_order": "antiferromagnetic", "kind_of_order_is_decided_in_this_method": true, "net_moment_μB_per_formula_unit": 0.0, "dimensions_of_bonding": 3, "is_polar": false, "nearest_neighbours_Å": {"Zn–Zn": 2.52, "Sr–Zn": 3.34, "Sr–Ag": 3.51}, "neighbours": {"Sr1": "4 Zn at 3.34 Å, 8 Sr at 3.93 Å and 2 Ag at 4.25 Å", "Sr2": "3 Zn (2 at 3.44 and 1 at 3.55 Å), 2 Ag at 3.51 Å and 8 Sr at 3.93 to 4.30 Å", "Ag": "10 Sr (8 at 3.51 and 2 at 4.25 Å)", "Zn": "1 Zn at 2.52 Å and 8 Sr (2 at 3.34, 4 at 3.44 and 2 at 3.55 Å)"}, "lowest_mixture_of_other_formulas": null, "energy_above_that_mixture_meV_per_atom": null}, "structure": {"cell": {"a": 8.225, "c": 16.99}, "sites": [["Sr", "4c", 0, 0, 0], ["Sr", "16l", 0.1739, 0.6739, 0.1463], ["Ag", "4a", 0, 0, 0.25], ["Zn", "8h", 0.3918, 0.8918, 0]], "relaxed_in": "r²SCAN", "before_relaxation": {"source": "a calculated one from the Alexandria database", "space_group": "I4/mcm", "cell": {"a": 8.224, "c": 17.107}, "sites": [["Sr", "4c", 0, 0, 0], ["Sr", "16l", 0.1735, 0.6735, 0.1473], ["Ag", "4a", 0, 0, 0.25], ["Zn", "8h", 0.3888, 0.8888, 0]]}}, "notes_on_the_results": {"notes": ["The hull is built from a list of measured and predicted phases of these elements, in the same method. Most of those were relaxed by a learned potential and then loosely by DFT, which in a few left the potential's cell as it was. Unlike the crystal, the competing phases and elements weren't searched for opposed orders of spins that no one atom holds, which could lower some of them.", "The formation energy is relative to fcc Sr (ferromagnetic in r²SCAN, unlike the real metal; the moments lower that metal by about 8 meV per Sr atom), fcc Ag and hcp Zn. The magnetic state that is counted for Sr may not be the lowest in this method, and a lower one would raise the formation energy.", "The relaxed crystal is itself among the listed phases, one from Alexandria.", "Each spin is spread over several atoms or lies between them. The spin density's absolute value adds up to 1.58 μB per formula unit, and the moments within atomic spheres, without their signs, to 0.12. The state that counts as parallel spins has a net moment of 0.65 μB per formula unit, though part of that state's own spin density is opposed, so that its absolute value adds up to 1.18. DFT often gives a metal weak moments that the real one lacks, so this one's may not be real."]}, "run_times": {"relaxation_and_ground_state": ["The learned potential PET-MAD, first guess at the structure, which DFT may not use (16 atoms): 11 s on 4 vCPUs (AMD EPYC).", "r²SCAN single point, 2 runs (16 atoms): 14 s (75 k-points, light settings) and 29 s (16 k-points, spin-polarised) on 4 vCPUs (AMD EPYC).", "r²SCAN single point, 9 runs (spin-polarised, light settings): from 14 s (16 atoms, 75 k-points) to 53 s (32 atoms, 36 k-points) on 16 vCPUs (AMD EPYC), summing to 4.2 min.", "r²SCAN relaxation, 3 runs (16 atoms): from 13 s (147 k-points, 7 steps) to 53 s (75 k-points, spin-polarised, 7 steps) on 16 vCPUs (AMD EPYC), summing to 98 s.", "r²SCAN single point, 12 runs (spin-polarised): from 32 s (16 atoms, 32 k-points, light settings) to 27 min (32 atoms, 32 k-points, light settings) on 4 vCPUs (Intel Xeon), summing to 69 min.", "r²SCAN relaxation (16 atoms, 147 k-points, spin-polarised, 4 steps): 98 s on 16 vCPUs (AMD EPYC).", "r²SCAN single point with band energies (16 atoms, 147 k-points, bands at 90 k-points, spin-polarised): 11 min on 4 vCPUs (Intel Xeon).", "Together these used 7.4 vCPU-hours."]}}